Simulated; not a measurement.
{"formula": "RhPd2Pt", "space_group": "P4/mmm", "property": "electric field gradients and quadrupole couplings", "method": {"name": "r²SCAN", "program": "dft", "known_error": "In our tests on 74 crystals, none a known magnet or with a U, 83 quadrupole couplings lay typically 10% from the measured ones, but small ones can be far off, and in four salts with nearly degenerate d orbitals Fe's Mössbauer splittings were mostly 1.6 to 3 times too large."}, "notes": ["Spin–orbit coupling is left out, which can move the gradients at and beside Pt. In our tests it moved some heavy elements' by next to nothing, and Bi's in Bi₂Se₃ by over half.", "The gradients are those of the magnetic state, whose order, uneven filling of the orbitals or slight distortion can give a site a gradient or an asymmetry that the structure's symmetry forbids.", "The remaining notes are on the crystal's structure and ground state.", "The magnetic orders were compared without spin–orbit coupling, which is strong on Rh, and can change which is lowest.", "r²SCAN can give a metal moments that are too large, or that the real one lacks, and can choose the wrong order."], "caution": "Some of these results are doubtful; see the notes after them.", "structure": {"cell": {"a": 2.737, "c": 7.918}, "sites": [["Rh", "1a", 0, 0, 0], ["Pd", "2h", 0.5, 0.5, 0.2437], ["Pt", "1b", 0, 0, 0.5]], "relaxed_in": "r²SCAN", "starting_structure": "a calculated one from the Alexandria database"}, "values": {"sites": null}, "ground_state": {"method": "r²SCAN", "program": "dft", "energy_above_hull_meV_per_atom": 48, "magnetic_order": "ferromagnetic"}, "notes_on_the_results": {"notes": ["The gradients are for atoms at rest. Vzz is the tensor's principal value of largest size, in 10²¹ V/m², and η its asymmetry. None is given as a value, since a gradient at Pt didn't settle.", "The gradient at Pt didn't settle, since its Vzz of about +1.04 changes by 0.29 on a coarser mesh of k-points.", "Vzz at other sites: Rh −2.27, Pd +0.25.", "At another element's site that isn't called unsure, a coarser mesh of k-points may change the gradient by up to a quarter, or by 0.04 × 10²¹ V/m² where it is small."]}, "run_times": {"this_property": ["r²SCAN single point with electric field gradients, 2 runs (4 atoms, spin-polarised, 800 eV cutoff): 71 s (6,300 k-points) and 3.5 min (16,820 k-points) on 16 vCPUs (Intel Xeon)."]}}